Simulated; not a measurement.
{"formula": "Sc3Zr2In3", "space_group": "Immm", "property": "plasma frequency and Fermi velocity", "method": {"name": "r²SCAN", "program": "The DFT code and BoltzTraP2 26.3.1", "known_error": "In our tests on 28 metals, its plasma frequencies missed the measured ones by 13% in the median and were mostly too high, most of all in the magnets Fe and FeSn, at 1.7 and 2.6 times the measured."}, "notes": ["BoltzTraP2 interpolated the bands from 3554 irreducible k-points. The sums over the Fermi surface are at 300 K, without spin–orbit coupling, averaged over magnetic domains. The plasma frequency is Drude's, unscreened. All electrons are taken to have one mean free path λ, which isn't calculated. Correlations that make electrons heavier are left out.", "These are the figures of the magnetic order that is given, and can change much with that order."], "caution": "The crystal's structure or ground state is in some doubt; see the notes after the results.", "structure": {"cell": {"a": 4.297, "b": 4.457, "c": 18.841}, "sites": [["Sc", "2a", 0, 0, 0], ["Sc", "4j", 0.5, 0, 0.3787], ["Zr", "4i", 0, 0, 0.2454], ["In", "2c", 0.5, 0.5, 0], ["In", "4j", 0.5, 0, 0.1279]], "relaxed_in": "r²SCAN", "starting_structure": "a calculated one from the Alexandria database"}, "values": {"plasma_frequency_eV": 2.32, "rms_fermi_velocity_1e5_m_per_s": 2.67, "resistivity_times_mean_free_path_1e-16_ohm_m2": 27.8, "lowest_plasma_frequency_eV": 1.65, "highest_plasma_frequency_eV": 2.81, "resistivity_times_mean_free_path_along_best_axis_1e-16_ohm_m2": 20.8, "resistivity_times_mean_free_path_along_worst_axis_1e-16_ohm_m2": 44.0}, "ground_state": {"method": "r²SCAN", "program": "dft", "energy_above_hull_meV_per_atom": 21, "magnetic_order": "antiferromagnetic", "kind_of_order_is_decided_in_this_method": false}, "notes_on_the_results": {"notes": ["The plasma frequency is 2.81 eV along b, 2.33 along a and 1.65 along c, with a root mean square of 2.32. On their own k-mesh, these sums have 0.65 states per eV and atom at the Fermi level.", "The resistivity times λ is 20.8 × 10⁻¹⁶ Ω m² along b, 26.8 along a and 44.0 along c, with a harmonic mean of 27.8.", "The remaining notes are on the crystal's structure and ground state.", "The magnetic order is undecided, since the lowest states are too close to rank with confidence. DFT often gives a metal weak moments that the real one lacks, so this one's may not be real."]}, "run_times": {"this_property": ["r²SCAN single point with band energies, 14 runs (16 atoms, 288 k-points, spin-polarised): from 46 s (bands at 69 k-points) to 3.0 min (bands at 711 k-points) on 16 vCPUs (AMD EPYC), summing to 25 min.", "BoltzTraP2, band interpolation and Boltzmann transport, 4 runs (16 atoms, 20 bands): from 4 s (69 irreducible k-points) to 9 s (1,171 irreducible k-points) on 4 vCPUs (AMD EPYC), summing to 23 s.", "BoltzTraP2, band interpolation and Boltzmann transport (16 atoms, 20 bands, 3,554 irreducible k-points): 36 s on 32 vCPUs (Intel Xeon).", "Together these used 7.1 vCPU-hours."]}}